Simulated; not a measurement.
{"capacitor": "A film of polar (Pca2₁) Hf₀.₅Zr₀.₅O₂ (001), 8 cation planes thick, at the polar bulk's lattice, between Ti-ended TiN(111) electrodes, with Ru in place of the metal of the electrode's first plane at the top face", "model": "It's a periodic stack at 0 K, which starts as one domain with abrupt, coherent interfaces, though the search may move their outermost anions. One slab of the electrode joins the film's top to the next image's bottom, which shorts the capacitor. The cell's area is 79.2 Å², each plane has 6 of the film's cations, and the electrodes are strained onto it. The alloy is one ordered arrangement, with the same composition in every layer, so its gap can differ from a random alloy's. Unless a change is named, the film starts stoichiometric, with each face ending in half of a plane of O, one for each outermost cation. Polarisation is counted from the cubic fluorite's, with every O kept between its two planes of cations.", "method": "Plane-wave PAW DFT in VASP 6.6.1 at 520 eV, with 2 irreducible k-points, Gaussian smearing of 0.15 eV and no spin. For each face the learned potential PET-MAD proposed structures, from a basin-hopping search of the registry and the outermost atoms' places, at one orientation of the electrode. Where it found several low ones, they were ranked by three DFT steps each, in a film of 6 cation planes whose middle was held as in the bulk. The whole stack's atoms and its third cell vector were then relaxed in r²SCAN+rVV10, with PET-MAD proposing the steps. Every other method is a single point on that structure. A barrier is the distance from the Fermi level to the film's band edge, extrapolated to its outermost cations along the straight line of the electrostatic potential at its middle's atoms, whose slope is the field. In a polar (001) fluorite that line is fitted with a tail from each face, which falls to 31% a plane, so its field is the one that the middle would have without the faces' distortions. r²SCAN+rVV10's edges are those of a crystal that repeats the film's middle, on a Γ-centred mesh and without spin–orbit coupling. Each other method's edges are those, moved by its difference from r²SCAN+rVV10 in the bulk. r²SCAN+rVV10, PBEsol, LDA and RPBE, whose gaps are too small, are each self-consistent in the whole stack, as is TASK, whose gap is wider. The values with HSE06's edges keep r²SCAN+rVV10's potential and Fermi level in the stack. The polarisation is the Berry phase of the crystal that repeats the middle, and the displacement field adds the electrons' response to the film's field, by PBEsol's optical permittivity. A layer's offset is null where it lacks a fifth or more of the bulk's anions. A contact is a pair within 1.2 times the sum of its covalent radii, and isn't a bond where anions lie between two metals.", "known_errors": "These ideal interfaces miss our marks against measured ones, which are rough, oxidised and full of defects. Our 52 barriers with HSE06's edges are a mean of 0.6 eV (28%) off, counting three that we couldn't calculate as wholly wrong, and their changes between electrodes 0.47 eV (94%), with 71% of signs right. In GaN the Fermi level always came out too near the valence band, by up to 1.2 eV. In our own tests, HSE06 in the whole stack differed from its edges alone by a mean of 0.15 eV, and by up to 0.7 (25%). An electrode twice as thick moved two stacks' barriers by up to 0.07 eV (3%), and Quantum ESPRESSO matched VASP's PBEsol barriers to a mean of 0.01 eV (under 1%). The barriers' changes on switching also miss our mark. Eight are a mean of 0.7 eV (130%) from measured ones, which is worse than guessing no change. SrRuO₃'s screening length on BaTiO₃ is 2.1 and 3.4 times two measured ones. An electrode twice as thick moved two stacks' changes by 0.05 eV (14 and 10%). The four built-in voltages that we checked against measurements were a mean of 1.3 V (about 190%) off, and two had the wrong sign. These energies have no measured values to be checked against. Faces of nearly the same energy can have very different barriers, and the search can miss a lower one. Between HfO₂, Hf₀.₅Zr₀.₅O₂ and ZrO₂ on one electrode, beyond the usual shift between those films, 30% of the barriers differed by over 0.25 eV (14% of their mean), and the worst by 2.5 eV, which can reverse the change on switching. So such a difference may come from the face that was found, and not from the film or electrode.", "numerical_checks": {"polarised_upwards": "The relaxation took 13 DFT points, and left a largest force of 0.023 eV/Å. With the faces' tails fitted, r²SCAN+rVV10's voltage across the film, as the top's barrier less the bottom's, is 1.53 V, where a plain line gives 1.10. A single point with spin ended with moments of up to 0.29 µB, on Ti, and an energy 0.041 eV a cell lower. A finer k-mesh moves PBEsol's barriers by up to 0.002 eV (0.1% of its gap), and the voltage across the film from 1.447 to 1.449 V (by 0%). Spin moves r²SCAN+rVV10's barriers by up to 0.007 eV (0.2% of its gap), and the voltage across the film from 1.532 to 1.543 V (by 1%).", "polarised_downwards": "The relaxation took 16 DFT points, and left a largest force of 0.024 eV/Å. With the faces' tails fitted, r²SCAN+rVV10's voltage across the film, as the top's barrier less the bottom's, is 0.97 V, where a plain line gives 0.80. A single point with spin, repeated with a tighter tolerance as it hadn't settled, ended with moments of up to 0.27 µB, on Ti, and an energy 0.038 eV a cell lower. A finer k-mesh moves PBEsol's barriers by up to 0.009 eV (0.2% of its gap), and the voltage across the film from 0.862 to 0.875 V (by 2%). Spin moves r²SCAN+rVV10's barriers by up to 0.010 eV (0.2% of its gap), and the voltage across the film from 0.973 to 0.989 V (by 2%)."}, "the_film's_bulk": {"lattice": "stress-free", "atoms_in_its_cell": 12, "that_cell's_r²SCAN+rVV10_edges_A": [5.245, 5.035, 5.057], "angles_deg": [90.0, 90.0, 90.0], "gaps_eV": {"r²SCAN+rVV10": 4.59, "PBEsol": 4.03, "LDA": 3.97, "RPBE": 4.14, "TASK": 5.33, "HSE06": 5.75}, "the_polar_phase's_r²SCAN+rVV10_polarisation_across_the_film_uC_per_cm2": 54.7, "its_PBEsol_optical_permittivity": 5.22}, "the_electrodes": {"crystal": "rock-salt TiN", "face": "Ti-ended TiN(111)", "r²SCAN+rVV10_bulk_a_b_c_A": [4.222, 4.222, 4.222], "principal_strains_to_fit_the_film_percent": [1.4, 1.2], "atomic_planes": 7, "atoms_in_its_first_plane": {"Ti": 10}}, "on_switching": {"about": "Each polarity has its own lowest interfaces, so these include any change in their bonding or registry, which a real electrode may not follow. The effective screening length is ε₀ times the barrier's change over the displacement field's, and is negative where that bonding outweighs the imperfect screening.", "the_bottom_electrode": {"electron_barrier_with_the_polarisation_pointing_away_less_towards_it_eV": {"r²SCAN+rVV10": 0.78, "PBEsol": 0.66, "LDA": 0.64, "RPBE": 0.7, "TASK": 0.94, "the_methods_agree_in_sign": "yes", "PBEsol_on_a_finer_k-mesh": 0.67, "r²SCAN+rVV10_with_spin": 0.78}, "r²SCAN+rVV10_effective_screening_length_A": 0.06}, "the_top_electrode": {"electron_barrier_with_the_polarisation_pointing_away_less_towards_it_eV": {"r²SCAN+rVV10": -1.34, "PBEsol": -1.24, "LDA": -1.23, "RPBE": -1.27, "TASK": -1.43, "the_methods_agree_in_sign": "yes", "PBEsol_on_a_finer_k-mesh": -1.24, "r²SCAN+rVV10_with_spin": -1.34}, "r²SCAN+rVV10_effective_screening_length_A": -0.103}, "built-in_voltage_as_the_top's_electron_barrier_less_the_bottom's_interpolated_to_no_displacement_field_V": {"r²SCAN+rVV10": 1.18, "PBEsol": 1.08, "LDA": 1.06, "RPBE": 1.11, "TASK": 1.34, "the_methods_agree_in_sign": "yes"}, "mean_of_the_two_electron_barriers_upwards_less_downwards_eV": {"r²SCAN+rVV10": 1.06, "PBEsol": 0.95, "LDA": 0.93, "RPBE": 0.98, "TASK": 1.18, "the_methods_agree_in_sign": "yes"}, "energy_polarised_upwards_less_downwards_J_per_m2": {"r²SCAN+rVV10": -1.22, "PBEsol": -1.19, "LDA": -1.12, "RPBE": -1.26, "the_methods_agree_in_sign": "yes", "PBEsol_on_a_finer_k-mesh": -1.18, "r²SCAN+rVV10_with_spin": -1.22}, "r²SCAN+rVV10_voltage_on_the_top_electrode_that_would_make_both_equally_stable_to_first_order_V": 1.06}, "what_the_change_does": {"about": "These are against the same capacitor with no change. The changed face was searched afresh, so they include any change in its reconstruction or registry, which can outweigh a small change's own effect.", "without_the_change": "It stays polar, with 90% of the bulk's polarisation across its middle, though at a face it became distorted.", "polarised_upwards": {"outcome": "It stays polar, with 125% of the bulk's polarisation across its middle.", "shift_of_the_top's_electron_barrier_eV": {"r²SCAN+rVV10": 2.29, "PBEsol": 2.08, "LDA": 2.03, "RPBE": 2.14, "TASK": 2.57, "the_methods_agree_in_sign": "yes"}}, "polarised_downwards": {"outcome": "It stays polar, with 82% of the bulk's polarisation across its middle, though at a face it became distorted.", "shift_of_the_top's_electron_barrier_eV": {"r²SCAN+rVV10": 0.41, "PBEsol": 0.36, "LDA": 0.35, "RPBE": 0.37, "TASK": 0.5, "the_methods_agree_in_sign": "yes"}}}, "polarised_upwards": {"outcome": "It stays polar, with 125% of the bulk's polarisation across its middle.", "between_the_outermost_cation_planes_A": 17.41, "barriers_at_the_bottom_and_top_eV": {"HSE06's edges on r²SCAN+rVV10's line-up": {"for_electrons": [1.57, 3.1], "for_holes": [4.26, 2.72]}, "r²SCAN+rVV10": {"for_electrons": [1.15, 2.68], "for_holes": [3.52, 1.99]}, "PBEsol": {"for_electrons": [0.94, 2.39], "for_holes": [3.16, 1.71]}, "LDA": {"for_electrons": [0.9, 2.33], "for_holes": [3.14, 1.72]}, "RPBE": {"for_electrons": [1.0, 2.47], "for_holes": [3.21, 1.75]}, "TASK": {"for_electrons": [1.43, 3.08], "for_holes": [3.97, 2.32]}, "PBEsol_on_a_finer_k-mesh": {"for_electrons": [0.94, 2.39], "for_holes": [3.16, 1.71]}, "r²SCAN+rVV10_with_spin": {"for_electrons": [1.14, 2.68], "for_holes": [3.53, 1.98]}}, "upward_field_in_the_film_MV_per_cm": {"r²SCAN+rVV10": 8.8, "PBEsol": 8.3, "LDA": 8.2, "RPBE": 8.4, "TASK": 9.5}, "r²SCAN+rVV10_in_the_middle": {"upward_polarisation_of_its_structure_at_no_field_uC_per_cm2": 68.4, "upward_displacement_field_uC_per_cm2": 72.5, "strain_across_the_film_percent": -0.7}, "r²SCAN+rVV10_cation_planes_from_the_bottom": {"height_A": [0.0, 2.49, 5.01, 7.53, 10.04, 12.55, 15.02, 17.41], "cations'_offset_above_their_layer's_anions_A": [null, 0.34, 0.35, 0.35, 0.36, 0.37, 0.38, null], "that_offset_in_the_bulk_A": [0.29, 0.29, 0.29, 0.29, 0.29, 0.29, 0.29, 0.29], "states_at_the_Fermi_level_per_eV_and_cation": [0.15, 0.0056, 0.00051, 4.1e-05, 1.3e-05, 0.00014, 0.0017, 0.025], "nearest_phase_of_each_pair_of_neighbouring_layers": ["polar upwards", "polar upwards", "polar upwards", "polar upwards", "polar upwards", "polar upwards", "polar upwards, but distorted"], "cations'_mean_Bader_charge_e": [2.26, 2.66, 2.66, 2.67, 2.67, 2.67, 2.66, 2.41]}, "r²SCAN+rVV10_interfaces": {"bottom": {"outermost_cations_to_the_electrode's_first_plane_A": 2.82, "that_plane's_buckling_A": 0.2, "outermost_non-metals'_heights_beyond_those_cations_A": {"O": [1.43, 1.52, 1.58, 1.59, 1.71, 1.73]}, "contacts_from_the_film_to_the_electrode": [{"pair": "O–Ti", "per_nm2": 22.7, "shortest_and_mean_A": [2.06, 2.15]}, {"pair": "Zr–Ti", "per_nm2": 13.9, "shortest_and_mean_A": [2.96, 3.51]}, {"pair": "Hf–Ti", "per_nm2": 12.6, "shortest_and_mean_A": [2.97, 3.43]}], "Bader_charge_of_the_electrode's_nearer_half_e_per_nm2": 5.69, "outermost_non-metals'_mean_Bader_charges_e": {"O": -1.4}, "search": "PET-MAD relaxed 192 structures, and DFT tried 4. In J/m² over the chosen one they had 0.05, 0.00, 0.08, 0.08 in r²SCAN+rVV10, roughly, and -0.01, 0.00, 0.02, 0.09 on PET-MAD."}, "top": {"outermost_cations_to_the_electrode's_first_plane_A": 2.52, "that_plane's_buckling_A": 0.65, "outermost_non-metals'_heights_beyond_those_cations_A": {"O": [-0.23, -0.09, 0.01, 0.37, 0.53, 0.83]}, "contacts_from_the_film_to_the_electrode": [{"pair": "O–Ru", "per_nm2": 6.3, "shortest_and_mean_A": [2.13, 2.25]}, {"pair": "Zr–Ru", "per_nm2": 13.9, "shortest_and_mean_A": [2.64, 3.22]}, {"pair": "Hf–Ru", "per_nm2": 11.4, "shortest_and_mean_A": [2.78, 3.15]}], "the_film_is_reconstructed_here": "Its atoms under the outermost cations lie up to 0.7 Å from the bulk's sites.", "Bader_charge_of_the_electrode's_nearer_half_e_per_nm2": -1.04, "outermost_non-metals'_mean_Bader_charges_e": {"O": -1.27}, "search": "PET-MAD relaxed 192 structures, and DFT tried 4. In J/m² over the chosen one they had 0.01, 0.00, 0.26, 0.15 in r²SCAN+rVV10, roughly, and -0.04, 0.00, 0.04, 0.09 on PET-MAD."}}, "r²SCAN+rVV10_structure": {"formula": "O96Hf24Zr24Ru10N30Ti30", "cell_A": [[5.245, 0.0, 0.0], [0.005, 15.105, 0.0], [1.344, 4.665, 29.681]], "only_these_atoms_are_printed": "those from 0.7 Å inside the outermost cations' planes to 3.7 Å outside", "atoms_x_y_z_A": "Ti 3.43 12.00 -2.91; Ti 0.75 13.51 -2.89; Ti 0.79 10.49 -2.87; Ti 3.31 15.00 -2.84; Ti 3.41 2.84 -2.83; Ti 0.68 1.39 -2.82; Ti 0.75 4.44 -2.82; Ti 3.34 8.99 -2.77; Ti 3.37 5.91 -2.72; Ti 0.77 7.44 -2.71; O 1.73 12.03 -1.73; O 4.34 10.55 -1.71; O 4.23 1.27 -1.59; O 1.45 14.94 -1.58; O 4.15 13.54 -1.52; O 1.45 9.04 -1.43; Hf 5.12 14.98 -0.07; Zr 2.57 2.43 -0.02; Hf 5.19 4.95 -0.01; Zr 2.53 7.54 -0.01; Hf 5.21 9.90 0.05; Zr 2.58 12.54 0.07; O 3.46 5.87 0.58; O 0.82 1.50 0.64; O 0.83 6.59 0.68; O 4.79 10.58 17.18; O 4.72 0.58 17.32; Hf 0.24 2.39 17.36; Hf 0.22 12.42 17.36; Zr 2.88 14.92 17.42; Hf 0.30 7.37 17.42; O 2.16 11.75 17.42; Zr 2.87 4.83 17.44; Zr 2.92 9.88 17.47; O 2.18 6.65 17.78; O 4.69 5.60 17.94; O 1.88 1.50 18.25; Ru 2.16 12.17 19.50; Ru 4.92 4.33 19.71; Ru 2.29 3.17 19.80; Ru 1.87 6.19 19.93; Ru 2.19 15.01 19.97; Ru 4.69 13.51 20.04; Ru 4.72 7.72 20.05; Ru 2.13 9.21 20.07; Ru 4.67 1.45 20.11; Ru 4.67 10.70 20.15; N 3.09 4.69 20.71; N 0.49 2.97 20.82; N 0.20 6.04 20.85; N 2.91 1.55 20.85; N 0.59 12.11 20.88; N 2.93 7.60 20.88; N 2.92 13.47 20.91; N 2.88 10.78 20.93; N 0.36 15.05 20.95; N 0.35 9.17 20.97"}}, "polarised_downwards": {"outcome": "It stays polar, with 82% of the bulk's polarisation across its middle, though at a face it became distorted.", "between_the_outermost_cation_planes_A": 17.49, "barriers_at_the_bottom_and_top_eV": {"HSE06's edges on r²SCAN+rVV10's line-up": {"for_electrons": [0.79, 1.76], "for_holes": [4.94, 3.96]}, "r²SCAN+rVV10": {"for_electrons": [0.37, 1.34], "for_holes": [4.2, 3.23]}, "PBEsol": {"for_electrons": [0.28, 1.15], "for_holes": [3.71, 2.85]}, "LDA": {"for_electrons": [0.27, 1.1], "for_holes": [3.68, 2.84]}, "RPBE": {"for_electrons": [0.3, 1.2], "for_holes": [3.81, 2.92]}, "TASK": {"for_electrons": [0.49, 1.65], "for_holes": [4.81, 3.65]}, "PBEsol_on_a_finer_k-mesh": {"for_electrons": [0.27, 1.15], "for_holes": [3.72, 2.85]}, "r²SCAN+rVV10_with_spin": {"for_electrons": [0.36, 1.35], "for_holes": [4.21, 3.22]}}, "upward_field_in_the_film_MV_per_cm": {"r²SCAN+rVV10": 5.6, "PBEsol": 4.9, "LDA": 4.8, "RPBE": 5.1, "TASK": 6.6}, "r²SCAN+rVV10_in_the_middle": {"upward_polarisation_of_its_structure_at_no_field_uC_per_cm2": -45.0, "upward_displacement_field_uC_per_cm2": -42.4, "strain_across_the_film_percent": 0.3}, "r²SCAN+rVV10_cation_planes_from_the_bottom": {"height_A": [0.0, 2.31, 4.82, 7.36, 9.9, 12.43, 14.98, 17.49], "cations'_offset_above_their_layer's_anions_A": [null, -0.16, -0.24, -0.24, -0.24, -0.24, -0.22, null], "that_offset_in_the_bulk_A": [-0.29, -0.29, -0.29, -0.29, -0.29, -0.29, -0.29, -0.29], "states_at_the_Fermi_level_per_eV_and_cation": [0.29, 0.047, 0.0098, 0.00066, 8.2e-05, 0.00017, 0.0016, 0.026], "nearest_phase_of_each_pair_of_neighbouring_layers": ["distorted", "polar downwards", "polar downwards", "polar downwards", "polar downwards", "polar downwards", "polar downwards"], "cations'_mean_Bader_charge_e": [1.97, 2.54, 2.64, 2.67, 2.67, 2.67, 2.67, 2.49]}, "r²SCAN+rVV10_interfaces": {"bottom": {"outermost_cations_to_the_electrode's_first_plane_A": 2.65, "that_plane's_buckling_A": 0.21, "outermost_non-metals'_heights_beyond_those_cations_A": {"O": [1.26, 1.28, 1.29, 1.29, 1.48, 1.56]}, "contacts_from_the_film_to_the_electrode": [{"pair": "O–Ti", "per_nm2": 22.7, "shortest_and_mean_A": [2.08, 2.19]}, {"pair": "Hf–Ti", "per_nm2": 12.6, "shortest_and_mean_A": [2.88, 3.28]}, {"pair": "Zr–Ti", "per_nm2": 13.9, "shortest_and_mean_A": [2.88, 3.38]}], "the_film_is_reconstructed_here": "Its atoms under the outermost cations lie up to 0.9 Å from the bulk's sites.", "Bader_charge_of_the_electrode's_nearer_half_e_per_nm2": 5.24, "outermost_non-metals'_mean_Bader_charges_e": {"O": -1.41}, "search": "PET-MAD relaxed 192 structures, and DFT tried 4. In J/m² over the chosen one they had 0.00, 0.08, 0.08, 0.11 in r²SCAN+rVV10, roughly, and 0.00, 0.01, 0.04, 0.08 on PET-MAD."}, "top": {"outermost_cations_to_the_electrode's_first_plane_A": 2.67, "that_plane's_buckling_A": 0.33, "outermost_non-metals'_heights_beyond_those_cations_A": {"O": [1.29, 1.29, 1.3, 1.31, 1.4, 1.5]}, "contacts_from_the_film_to_the_electrode": [{"pair": "O–Ru", "per_nm2": 22.7, "shortest_and_mean_A": [2.15, 2.26]}, {"pair": "Zr–Ru", "per_nm2": 11.4, "shortest_and_mean_A": [2.71, 3.3]}, {"pair": "Hf–Ru", "per_nm2": 10.1, "shortest_and_mean_A": [2.8, 3.26]}], "the_film_is_reconstructed_here": "Its atoms under the outermost cations lie up to 0.6 Å from the bulk's sites.", "Bader_charge_of_the_electrode's_nearer_half_e_per_nm2": 2.89, "outermost_non-metals'_mean_Bader_charges_e": {"O": -1.23}, "search": "PET-MAD relaxed 192 structures, and DFT tried 4. In J/m² over the chosen one they had 0.00, 0.08, 0.13, 0.19 in r²SCAN+rVV10, roughly, and 0.00, 0.03, 0.05, 0.08 on PET-MAD."}}, "r²SCAN+rVV10_structure": {"formula": "O96Hf24Zr24Ti30N30Ru10", "cell_A": [[5.245, 0.0, 0.0], [0.005, 15.105, 0.0], [-1.389, 1.794, 29.717]], "only_these_atoms_are_printed": "those from 0.7 Å inside the outermost cations' planes to 3.7 Å outside", "atoms_x_y_z_A": "N 0.11 12.12 -3.69; N 2.82 7.56 -3.68; N 0.14 9.09 -3.67; Ti 3.69 0.06 -2.75; Ti 1.04 1.55 -2.73; Ti 3.64 3.09 -2.69; Ti 1.04 13.65 -2.68; Ti 1.06 7.60 -2.67; Ti 3.71 6.02 -2.65; Ti 1.00 4.60 -2.61; Ti 3.56 12.10 -2.59; Ti 3.65 9.05 -2.57; Ti 1.02 10.60 -2.54; O 1.93 0.06 -1.56; O 4.54 1.58 -1.48; O 4.40 13.83 -1.29; O 1.83 3.15 -1.29; O 1.82 12.14 -1.28; O 4.50 4.39 -1.26; Zr 2.69 5.03 -0.14; Hf 0.10 12.45 -0.03; Zr 2.66 10.10 -0.02; Hf 0.15 2.77 -0.01; Hf 0.03 7.73 0.02; Zr 3.00 15.03 0.18; Hf 5.18 0.10 17.45; Hf 0.05 10.17 17.45; Zr 2.82 12.64 17.46; Zr 2.71 2.58 17.49; Zr 2.67 7.54 17.53; Hf 0.10 5.18 17.53; O 3.97 13.93 18.77; O 3.98 11.08 18.78; O 4.09 1.68 18.79; O 1.46 6.29 18.80; O 1.38 12.37 18.89; O 1.27 0.30 18.99; Ru 4.76 6.37 20.00; Ru 5.04 3.51 20.05; Ru 2.43 4.72 20.09; Ru 2.21 1.92 20.10; Ru 4.92 9.29 20.12; Ru 2.32 7.94 20.18; Ru 2.15 10.79 20.22; Ru 2.23 13.93 20.23; Ru 4.86 12.43 20.24; Ru 4.82 0.34 20.33; N 0.62 4.96 21.02; N 3.27 3.26 21.06; N 0.51 7.82 21.07; N 3.13 6.35 21.07; N 0.50 1.89 21.09; N 0.44 10.87 21.13; N 3.10 12.39 21.14; N 3.16 9.40 21.14"}}, "run_times": ["r²SCAN+rVV10 relaxation of the film's bulk crystal in VASP (12 atoms): 974 s on 32 vCPUs (AMD EPYC).", "r²SCAN+rVV10, PBEsol, LDA, RPBE, TASK band edges of the film's bulk crystal in VASP (12 atoms): 110 s on 32 vCPUs (AMD EPYC).", "HSE06 band edges of the film's bulk crystal in VASP (12 atoms): 2,856 s on 32 vCPUs (AMD EPYC).", "r²SCAN+rVV10 Berry phases and PBEsol optical permittivity of the film's bulk crystal in VASP (12 atoms): 1,084 s on 32 vCPUs (AMD EPYC).", "r²SCAN+rVV10 relaxation of an electrode's bulk crystal in VASP (8 atoms): 752 s on 16 vCPUs (AMD EPYC).", "search for an interface's structure with the learned potential PET-MAD, 4 runs (142 atoms): 606 to 1,035 s each on 32 vCPUs (AMD EPYC, Intel Xeon).", "first relaxation of a capacitor with the learned potential PET-MAD, 18 runs (178 to 214 atoms): 17 to 47 s each on 8 vCPUs (AMD EPYC, Intel Xeon).", "r²SCAN+rVV10 relaxation of a capacitor in VASP, with steps from PET-MAD, 22 runs (178 to 214 atoms): 2,646 to 11,075 s each on 32 vCPUs (AMD EPYC, Intel Xeon).", "r²SCAN+rVV10 single point of a capacitor in VASP, with Bader charges by critic2, 3 runs (214 atoms): 2,504 to 3,915 s each on 32 vCPUs (AMD EPYC).", "PBEsol, LDA, RPBE single points of a capacitor in VASP, 3 runs (214 atoms): 2,857 to 3,171 s each on 32 vCPUs (AMD EPYC, Intel Xeon).", "PBEsol single point of a capacitor in VASP, 3 runs (214 atoms): 1,926 to 3,895 s each on 32 vCPUs (AMD EPYC, Intel Xeon).", "r²SCAN+rVV10 single point of a capacitor with spin in VASP, 3 runs (214 atoms): 3,837 to 5,934 s each on 32 vCPUs (AMD EPYC, Intel Xeon).", "TASK single point of a capacitor in VASP, 3 runs (214 atoms): 1,587 to 2,400 s each on 32 vCPUs (AMD EPYC).", "r²SCAN+rVV10 band edges and Berry phase of a crystal that repeats the film's middle in VASP, 3 runs (12 atoms): 80 to 121 s each on 32 vCPUs (AMD EPYC, Intel Xeon).", "tighter r²SCAN+rVV10 single point of a capacitor with spin in VASP (214 atoms): 6,756 s on 32 vCPUs (Intel Xeon)."]}